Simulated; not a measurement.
{"material": "Bi(0001) on NiSi₂(110) (fluorite structure)", "family": "metal films on silicides and a germanide", "design": {"metal": "Bi(0001)", "substrate": "NiSi2(110)"}, "interface": "Bi(0001) on NiSi₂(110) (fluorite structure)", "metal_structure": "α-arsenic", "model": "A clean film on a clean face, at 0 K. It is strained to a common cell with at least six of its atoms to a layer, and never to a smaller one or a multiple of that, even where the two lattices match, so it usually meets the face at many different sites. The work of adhesion is the work to part them, or twice the metal's surface energy if that is less. The contact angle follows from it by the Young–Dupré equation.", "method": "r²SCAN+rVV10 with PAW at 450 eV, in the DFT code. The learned potential PET-MAD searched for the face's reconstruction and the film's placing, and DFT relaxed the lowest that it found, with the ceramic's lower half held and the film's outer layers rigid. There is no dipole correction. Each material's crystal and surface energy, and an insulator's band edges, were calculated once beforehand, and aren't among this design's timed runs.", "check_against_measurements": {"summary": "No measurement of wetting was found for these crystals, so the values are unchecked. On insulating oxides and halides, the same method's changes were 0.73 J/m² off, against 0.84 for predicting none.", "properties": {}}, "warnings": ["There is no spin–orbit coupling, which weakens the bonds of metallic bismuth, and lowers the conduction edge of a compound of lead or bismuth."], "work_of_adhesion_J_per_m2": 0.62, "work_to_part_J_per_m2": 0.8, "work_to_part_before_sides_relax_J_per_m2": 0.83, "work_to_part_by_PET_MAD_J_per_m2": 0.43, "given_back_as_sides_relax_J_per_m2": {"film": 0.02, "ceramic": 0.01}, "contact_angle_degrees": 0, "metal_surface_energy_J_per_m2": 0.31, "ceramic_surface_energy_mean_of_both_faces_J_per_m2": 1.48, "first_layer_above_highest_ceramic_atom_angstrom": 2.58, "first_layer_to_nearest_ceramic_atom": {"Bi–Ni": {"least_angstrom": 2.7, "mean_angstrom": 3.0, "film_atoms": 7, "film_atoms_near_the_least": 5, "near_means_within_angstrom": 0.35}, "Bi–Si": {"least_angstrom": 3.17, "mean_angstrom": 3.3, "film_atoms": 7, "film_atoms_near_the_least": 7, "near_means_within_angstrom": 0.35}}, "in_the_top_angstrom_of_a_cell_of_the_bare_face": "2 Si and 1 Ni", "area_angstrom2": 122.6, "film_principal_strains": [0.0194, -0.029], "angle_as_laid_between_film_shortest_in_plane_bond_and_face_shortest_repeat_degrees": 31.2, "k_mesh": [4, 2, 1], "crystals": ["NiSi₂ is indexed in Fm-3m, with a = 5.376 Å, as DFT relaxed it. It started from the Crystallography Open Database's entry 1537763, which PET-MAD relaxed first.", "Bi is indexed in R-3m, with a = 4.521 Å, c = 12.034 Å, as DFT relaxed it. It started from the Crystallography Open Database's entry 9009658, which PET-MAD relaxed first."], "structure_relaxed_by_PET_MAD": {"cell_angstrom": [[-7.603, 0.0, 0.0], [-3.802, -16.129, 0.0], [0.0, 0.0, 31.141]], "elements": ["Ni", "Ni", "Ni", "Ni", "Ni", "Ni", "Si", "Si", "Si", "Si", "Si", "Si", "Si", "Si", "Si", "Si", "Si", "Si", "Ni", "Ni", "Ni", "Ni", "Ni", "Ni", "Si", "Si", "Si", "Si", "Si", "Si", "Si", "Si", "Si", "Si", "Si", "Si", "Ni", "Ni", "Ni", "Ni", "Ni", "Ni", "Si", "Si", "Si", "Si", "Si", "Si", "Si", "Si", "Si", "Si", "Si", "Si", "Ni", "Ni", "Ni", "Ni", "Ni", "Ni", "Si", "Si", "Si", "Si", "Si", "Si", "Si", "Si", "Si", "Si", "Si", "Si", "Ni", "Ni", "Ni", "Ni", "Ni", "Ni", "Si", "Si", "Si", "Si", "Si", "Si", "Si", "Si", "Si", "Si", "Si", "Si", "Bi", "Bi", "Bi", "Bi", "Bi", "Bi", "Bi", "Bi", "Bi", "Bi", "Bi", "Bi", "Bi", "Bi", "Bi", "Bi", "Bi", "Bi", "Bi", "Bi", "Bi", "Bi", "Bi", "Bi", "Bi", "Bi", "Bi", "Bi", "Bi", "Bi", "Bi", "Bi", "Bi", "Bi", "Bi", "Bi", "Bi", "Bi", "Bi", "Bi", "Bi", "Bi"], "positions_angstrom": [[-5.705, -8.065, 5.594], [-5.705, -2.689, 5.594], [-1.903, -8.065, 5.594], [-1.903, -2.689, 5.594], [-5.705, -13.441, 5.594], [-9.506, -13.441, 5.594], [-7.606, -9.494, 5.5], [-7.606, -4.118, 5.5], [-3.804, -9.494, 5.5], [-3.804, -4.118, 5.5], [-7.606, -14.87, 5.5], [-3.804, -14.87, 5.5], [-7.606, -6.637, 5.5], [-7.606, -1.26, 5.5], [-3.804, -6.637, 5.5], [-3.804, -1.26, 5.5], [-7.606, -12.013, 5.5], [-3.804, -12.013, 5.5], [-7.602, -10.753, 7.509], [-7.602, -5.376, 7.509], [-3.801, -10.753, 7.509], [-3.801, -5.376, 7.509], [-3.801, -0.0, 7.509], [-7.602, -0.0, 7.509], [-5.702, -6.722, 7.402], [-5.702, -1.345, 7.402], [-1.9, -6.722, 7.402], [-1.9, -1.345, 7.402], [-5.702, -12.098, 7.402], [-9.504, -12.098, 7.402], [-5.702, -9.408, 7.402], [-5.702, -4.031, 7.402], [-9.504, -9.408, 7.402], [-1.901, -4.031, 7.402], [-5.702, -14.784, 7.402], [-9.504, -14.784, 7.402], [-5.702, -8.064, 9.35], [-5.702, -2.688, 9.35], [-1.901, -8.064, 9.35], [-1.901, -2.688, 9.35], [-5.702, -13.441, 9.35], [-9.504, -13.441, 9.35], [-7.603, -9.408, 9.35], [-7.603, -4.032, 9.35], [-3.802, -9.408, 9.35], [-3.802, -4.032, 9.35], [-7.603, -14.785, 9.35], [-3.802, -14.785, 9.35], [-7.603, -6.72, 9.35], [-7.603, -1.344, 9.35], [-3.802, -6.72, 9.35], [-3.802, -1.344, 9.35], [-7.603, -12.096, 9.35], [-3.802, -12.096, 9.35], [-7.607, -10.752, 11.193], [-7.606, -5.376, 11.198], [-3.805, -10.756, 11.193], [-3.803, -5.379, 11.193], [-3.803, 0.003, 11.192], [-0.005, -0.0, 11.194], [-5.704, -6.733, 11.294], [-5.702, -1.348, 11.291], [-1.902, -6.736, 11.316], [-1.905, -1.364, 11.312], [-5.706, -12.115, 11.302], [-9.506, -12.105, 11.302], [-5.703, -9.405, 11.295], [-5.701, -4.027, 11.29], [-9.507, -9.392, 11.305], [-1.904, -4.017, 11.317], [-5.703, -14.773, 11.31], [-9.506, -14.773, 11.295], [-5.703, -8.079, 13.136], [-5.7, -2.684, 13.122], [-9.507, -8.06, 13.192], [-1.904, -2.692, 13.205], [-5.707, -13.452, 13.177], [-9.507, -13.432, 13.151], [-7.623, -9.494, 13.207], [-7.587, -4.108, 13.209], [-3.79, -9.492, 13.205], [-3.816, -4.118, 13.21], [-7.63, -14.866, 13.206], [-3.78, -14.861, 13.203], [-7.579, -6.647, 13.203], [-7.606, -1.266, 13.196], [-3.826, -6.641, 13.203], [-3.802, -1.259, 13.203], [-7.588, -12.019, 13.197], [-3.826, -12.014, 13.202], [-9.498, -7.506, 15.923], [-5.746, -5.14, 15.843], [-9.488, -2.848, 15.96], [-9.525, -12.185, 15.817], [-13.334, -9.653, 15.761], [-9.547, -16.786, 15.776], [-13.312, -14.314, 15.884], [-10.783, -9.802, 17.485], [-6.905, -7.444, 17.55], [-10.786, -5.168, 17.503], [-10.722, -14.436, 17.528], [-6.954, -12.025, 17.503], [-6.888, -2.868, 17.568], [-14.599, -16.661, 17.481], [-11.855, -7.481, 20.017], [-8.053, -5.177, 20.017], [-4.252, -2.873, 20.017], [-11.855, -12.089, 20.017], [-8.053, -9.785, 20.017], [-11.855, -16.698, 20.017], [-8.053, -14.393, 20.017], [-9.32, -7.481, 21.63], [-5.519, -5.177, 21.63], [-9.32, -2.873, 21.63], [-9.32, -12.089, 21.63], [-13.122, -9.785, 21.63], [-9.32, -16.698, 21.63], [-13.122, -14.393, 21.63], [-10.588, -9.785, 24.028], [-6.786, -7.481, 24.028], [-10.588, -5.177, 24.028], [-10.588, -14.393, 24.028], [-6.786, -12.089, 24.028], [-6.786, -2.873, 24.028], [-14.389, -16.698, 24.028], [-11.855, -7.481, 25.641], [-8.053, -5.177, 25.641], [-4.252, -2.873, 25.641], [-11.855, -12.089, 25.641], [-8.053, -9.785, 25.641], [-11.855, -16.698, 25.641], [-8.053, -14.393, 25.641]]}, "structure_relaxed_by_DFT": {"cell_angstrom": [[-7.603, 0.0, 0.0], [-3.802, -16.129, 0.0], [0.0, 0.0, 31.141]], "elements": ["Ni", "Ni", "Ni", "Ni", "Ni", "Ni", "Si", "Si", "Si", "Si", "Si", "Si", "Si", "Si", "Si", "Si", "Si", "Si", "Ni", "Ni", "Ni", "Ni", "Ni", "Ni", "Si", "Si", "Si", "Si", "Si", "Si", "Si", "Si", "Si", "Si", "Si", "Si", "Ni", "Ni", "Ni", "Ni", "Ni", "Ni", "Si", "Si", "Si", "Si", "Si", "Si", "Si", "Si", "Si", "Si", "Si", "Si", "Ni", "Ni", "Ni", "Ni", "Ni", "Ni", "Si", "Si", "Si", "Si", "Si", "Si", "Si", "Si", "Si", "Si", "Si", "Si", "Ni", "Ni", "Ni", "Ni", "Ni", "Ni", "Si", "Si", "Si", "Si", "Si", "Si", "Si", "Si", "Si", "Si", "Si", "Si", "Bi", "Bi", "Bi", "Bi", "Bi", "Bi", "Bi", "Bi", "Bi", "Bi", "Bi", "Bi", "Bi", "Bi", "Bi", "Bi", "Bi", "Bi", "Bi", "Bi", "Bi", "Bi", "Bi", "Bi", "Bi", "Bi", "Bi", "Bi", "Bi", "Bi", "Bi", "Bi", "Bi", "Bi", "Bi", "Bi", "Bi", "Bi", "Bi", "Bi", "Bi", "Bi"], "positions_angstrom": [[-5.705, -8.065, 5.594], [-5.705, -2.689, 5.594], [-1.903, -8.065, 5.594], [-1.903, -2.689, 5.594], [-5.705, -13.441, 5.594], [-9.506, -13.441, 5.594], [-7.606, -9.494, 5.5], [-7.606, -4.118, 5.5], [-3.804, -9.494, 5.5], [-3.804, -4.118, 5.5], [-7.606, -14.87, 5.5], [-3.804, -14.87, 5.5], [-7.606, -6.637, 5.5], [-7.606, -1.26, 5.5], [-3.804, -6.637, 5.5], [-3.804, -1.26, 5.5], [-7.606, -12.013, 5.5], [-3.804, -12.013, 5.5], [-7.602, -10.753, 7.509], [-7.602, -5.376, 7.509], [-3.801, -10.753, 7.509], [-3.801, -5.376, 7.509], [-3.801, -0.0, 7.509], [-7.602, -0.0, 7.509], [-5.702, -6.722, 7.402], [-5.702, -1.345, 7.402], [-1.9, -6.722, 7.402], [-1.9, -1.345, 7.402], [-5.702, -12.098, 7.402], [-9.504, -12.098, 7.402], [-5.702, -9.408, 7.402], [-5.702, -4.031, 7.402], [-9.504, -9.408, 7.402], [-1.901, -4.031, 7.402], [-5.702, -14.784, 7.402], [-9.504, -14.784, 7.402], [-5.702, -8.064, 9.35], [-5.702, -2.688, 9.35], [-1.901, -8.064, 9.35], [-1.901, -2.688, 9.35], [-5.702, -13.441, 9.35], [-9.504, -13.441, 9.35], [-7.603, -9.408, 9.35], [-7.603, -4.032, 9.35], [-3.802, -9.408, 9.35], [-3.802, -4.032, 9.35], [-7.603, -14.785, 9.35], [-3.802, -14.785, 9.35], [-7.603, -6.72, 9.35], [-7.603, -1.344, 9.35], [-3.802, -6.72, 9.35], [-3.802, -1.344, 9.35], [-7.603, -12.096, 9.35], [-3.802, -12.096, 9.35], [-7.605, -10.752, 11.197], [-7.601, -5.376, 11.204], [-3.805, -10.755, 11.196], [-3.806, -5.378, 11.193], [-3.805, 0.002, 11.194], [0.001, 0.001, 11.201], [-5.7, -6.73, 11.285], [-5.7, -1.348, 11.287], [-1.9, -6.731, 11.302], [-1.901, -1.358, 11.297], [-5.703, -12.11, 11.29], [-9.504, -12.102, 11.295], [-5.702, -9.406, 11.29], [-5.7, -4.027, 11.287], [-9.506, -9.395, 11.292], [-1.902, -4.02, 11.3], [-5.703, -14.777, 11.299], [-9.504, -14.773, 11.286], [-5.692, -8.078, 13.13], [-5.69, -2.682, 13.122], [-9.499, -8.056, 13.175], [-1.896, -2.691, 13.184], [-5.698, -13.454, 13.161], [-9.498, -13.426, 13.143], [-7.618, -9.49, 13.19], [-7.584, -4.105, 13.19], [-3.774, -9.492, 13.189], [-3.803, -4.114, 13.182], [-7.626, -14.861, 13.184], [-3.767, -14.857, 13.19], [-7.57, -6.651, 13.19], [-7.602, -1.266, 13.188], [-3.819, -6.645, 13.182], [-3.789, -1.259, 13.187], [-7.571, -12.018, 13.189], [-3.826, -12.018, 13.19], [-9.476, -7.543, 15.855], [-5.702, -5.141, 15.7], [-9.465, -2.853, 15.877], [-9.505, -12.207, 15.767], [-13.308, -9.669, 15.713], [-9.5, -16.781, 15.694], [-13.29, -14.296, 15.818], [-10.738, -9.846, 17.426], [-6.869, -7.425, 17.45], [-10.745, -5.191, 17.404], [-10.7, -14.467, 17.457], [-6.925, -12.012, 17.443], [-6.852, -2.887, 17.448], [-14.54, -16.658, 17.411], [-11.866, -7.475, 19.927], [-8.065, -5.171, 19.927], [-4.263, -2.867, 19.927], [-11.866, -12.084, 19.927], [-8.065, -9.78, 19.927], [-11.866, -16.692, 19.927], [-8.065, -14.388, 19.927], [-9.332, -7.475, 21.54], [-5.53, -5.171, 21.54], [-9.332, -2.867, 21.54], [-9.332, -12.084, 21.54], [-13.134, -9.78, 21.54], [-9.332, -16.692, 21.54], [-13.134, -14.388, 21.54], [-10.599, -9.78, 23.938], [-6.798, -7.475, 23.938], [-10.599, -5.171, 23.938], [-10.599, -14.388, 23.938], [-6.798, -12.084, 23.938], [-6.798, -2.867, 23.938], [-14.401, -16.692, 23.938], [-11.866, -7.475, 25.551], [-8.065, -5.171, 25.551], [-4.263, -2.867, 25.551], [-11.866, -12.084, 25.551], [-8.065, -9.78, 25.551], [-11.866, -16.692, 25.551], [-8.065, -14.388, 25.551]]}, "work_of_adhesion_is_capped": "The calculated work to part is larger than the metal's own work of cohesion, so the work of adhesion is the latter. The work to part is the interface's, and a margin of under about 0.1 J/m² doesn't settle which would break first.", "run_times": ["search of a film's placings with PET-MAD (132 atoms): 106 s on 16 vCPUs (AMD EPYC).", "r²SCAN+rVV10 relaxation of a slab, 5 runs (42 to 132 atoms): 62 to 288 s each on 16 vCPUs (AMD EPYC, Intel Xeon)."]}